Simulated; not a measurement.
{"formula": "PbZrO4", "space_group": "I4_1md", "property": "lattice thermal conductivity", "of": {"temperature_K": 300}, "method": {"name": "the phonons' Boltzmann equation with three-phonon, four-phonon and isotope scattering, and wave-like tunnelling between branches, on forces from r²SCAN", "program": "The DFT code, phono3py 4.13 and FourPhonon 1.3, with our own scripts for the force constants", "known_error": "In our test of r²SCAN near 300 K on 44 crystals that are bonded in three dimensions, it lay typically 13% above single crystals' measured values and 50% above polycrystals', and one in ten was off by a factor of 2."}, "notes": ["The conductivity is a mean over directions, for the perfect lattice as it is at 0 K, whether or not that survives to this temperature.", "The force constants were fitted to the forces in 118 randomly displaced supercells, with Born charges found by perturbation theory with r²SCAN.", "The strongest bonds set the cubic forces' share, which says little of a loosely held atom.", "The carriers' medians are weighted by the heat that each mode carries, and that of the free path needn't be the product of the other two. These medians follow whichever modes still carry the heat, so more scattering can raise them.", "Branches are counted from the lowest at each wavevector.", "The phonons' mesh has 686 wavevectors, and a listed mode's share of the heat is that of all its equivalent wavevectors together. The modes nearest Γ also stand for the longer waves that the mesh misses, so their shares, and those of the lowest frequencies, depend on the mesh.", "Tunnelling between branches is in the conductivity, and is left out of the shares of the heat and of the medians.", "The crystal is taken as perfectly ordered, and any mixing of its elements on one kind of site, as in a solid solution, would usually lower the conductivity, and greatly if their masses differ widely.", "An element's sites are numbered in the order in which the structure lists them.", "Wavevectors q are in the reciprocal axes of the conventional cell.", "The vibrations are calculated without spin–orbit coupling, which can shift them with such heavy atoms.", "The remaining notes are on the crystal's structure and ground state.", "The gap in r²SCAN is typically 20 to 30% too narrow, by our tests."], "values": {"conductivity_W_per_m_K": 10, "conductivity_by_axis_W_per_m_K": {"a": 9.6, "b": 9.6, "c": 11}, "isotopically_pure_conductivity_W_per_m_K": 10, "conductivity_in_100_nm_grains_W_per_m_K": 6.6, "conductivity_by_axis_within_one_100_nm_grain_W_per_m_K": {"a": 6.4, "b": 6.4, "c": 6.9}, "frequency_below_which_heat_is_carried_in_100_nm_grains_cm-1": {"50%": 88, "90%": 219}, "percent_of_heat_by_the_lowest_three_branches_in_100_nm_grains": 47, "lattice_thermal_diffusivity_mm2_per_s": 4.1, "isochoric_heat_capacity_MJ_per_m3_K": 2.47, "heat_carriers": {"median_free_path_nm": 34, "median_speed_km_per_s": 2.7, "median_lifetime_ps": 11, "percent_of_heat_capacity_that_carries_half_the_heat": 1.7}, "frequency_below_which_heat_is_carried_cm-1": {"50%": 65, "90%": 169}, "percent_of_heat_by_frequency_cm-1": {"0 to 25": 15, "25 to 50": 22, "50 to 75": 21, "75 to 100": 15, "100 to 125": 10, "125 to 150": 5, "150 to 175": 2, "175 to 200": 1, "200 to 225": 2, "225 to 250": 2, "over 250": 4}, "percent_of_heat_by_branch": {"1": 28, "2": 21, "3": 12, "4": 5, "5": 14, "6": 4, "7 to 36": 15}, "modes_that_carry_the_most_heat": [{"branch": 2, "at": "q = (1/7, 0, 0)", "equivalent_wavevectors": 4, "frequency_cm-1": 21, "speed_km_per_s": 3.0, "lifetime_ps": 190, "percent_of_heat": 4.8}, {"branch": 1, "at": "q = (1/7, 0, 1/7)", "equivalent_wavevectors": 8, "frequency_cm-1": 25, "speed_km_per_s": 2.5, "lifetime_ps": 100, "percent_of_heat": 3.3}, {"branch": 3, "at": "q = (0, 0, 1/7)", "equivalent_wavevectors": 2, "frequency_cm-1": 47, "speed_km_per_s": 6.5, "lifetime_ps": 48, "percent_of_heat": 3.0}, {"branch": 1, "at": "q = (1/7, 0, 0)", "equivalent_wavevectors": 4, "frequency_cm-1": 13, "speed_km_per_s": 1.9, "lifetime_ps": 290, "percent_of_heat": 2.8}, {"branch": 2, "at": "q = (1/7, 0, 1/7)", "equivalent_wavevectors": 8, "frequency_cm-1": 35, "speed_km_per_s": 3.4, "lifetime_ps": 49, "percent_of_heat": 2.8}, {"branch": 3, "at": "q = (1/7, 0, 0)", "equivalent_wavevectors": 4, "frequency_cm-1": 45, "speed_km_per_s": 5.7, "lifetime_ps": 23, "percent_of_heat": 2.1}, {"branch": 1, "at": "q = (1/7, 1/7, 1/7)", "equivalent_wavevectors": 8, "frequency_cm-1": 33, "speed_km_per_s": 2.7, "lifetime_ps": 58, "percent_of_heat": 1.9}, {"branch": 2, "at": "q = (0, 0, 1/7)", "equivalent_wavevectors": 2, "frequency_cm-1": 22, "speed_km_per_s": 2.9, "lifetime_ps": 150, "percent_of_heat": 1.9}], "heat_capacity_weighted_anharmonic_linewidth_percent_of_frequency": 2.1, "cubic_forces_at_classical_thermal_displacements_percent_of_harmonic": 16, "four_phonon_percent_of_heat_carrying_phonons_scattering": 6, "tunnelling_percent_of_conductivity": 5}, "structure": {"cell": {"a": 6.94, "c": 6.709}, "sites": [["Pb", "4a", 0, 0, 0], ["Zr", "4a", 0, 0, 0.4937], ["O", "8b", 0, 0.3033, 0.5061], ["O", "8b", 0, 0.3074, 0.9905]], "relaxed_in": "r²SCAN", "starting_structure": "a calculated one from the Alexandria database"}, "ground_state": {"method": "r²SCAN", "program": "dft", "energy_above_hull_meV_per_atom": 67, "magnetic_order": "none"}, "notes_on_the_results": {"notes": ["The conductivity would be 6% higher without four-phonon scattering, and 1% higher in the relaxation-time approximation.", "Our own correction for the longest sound waves, which phono3py's mesh samples poorly, gives 11% of the conductivity.", "The grains' walls are taken to scatter every phonon. The conductivity in grains includes 0.54 W/(m K) of tunnelling, which was calculated again with the walls' scattering added to the modes' widths. The values by axis within one grain include tunnelling.", "Tunnelling isn't calculated again for the mean values without four-phonon scattering and with one isotope of each element, but is held at 0.54 W/(m K).", "By the fitted force constants, the lowest optical mode at Γ is 54 cm⁻¹, moving the atoms mostly perpendicular to c, with 42% of its kinetic energy on Pb, 38% on Zr and 20% on O (11% on O1); and the lowest mode of the waves that double the cell, at the zone-boundary point q = (0, 0, 1), is 50 cm⁻¹, moving the atoms mostly perpendicular to c, with 69% of its kinetic energy on Pb and 25% on Zr. A mode can be low because its atoms are heavy, so these shares needn't show which atom is held most loosely.", "A separate calculation of its harmonic spectrum, by frozen waves, found no imaginary mode at its own wavevectors.", "The remaining notes are on the crystal's structure and ground state.", "Another structure of this formula, one built by analogy with a form of ZrGeO₄, in space group I4_1/a, lies 20 meV per atom below the crystal."]}, "run_times": {"this_property": ["Drawing of randomly displaced supercells: 2 s on 4 vCPUs (Intel Xeon).", "r²SCAN single point, 98 runs: from 7 s (48 atoms, 9 k-points) to 18 s (60 atoms, 12 k-points) on 16 vCPUs (AMD EPYC), summing to 18 min.", "r²SCAN single point, 24 runs: from 16 s (36 atoms, 12 k-points) to 25 s (48 atoms, 2×2×2 k-mesh) on 4 vCPUs (AMD EPYC), summing to 7.8 min.", "r²SCAN DFPT permittivity and Born charges with their ground state (12 atoms, 192 k-points, further k-points of its own for the field's response): 20 s on 16 vCPUs (AMD EPYC).", "phono3py and FourPhonon, phonon Boltzmann transport with three-phonon scattering and randomly sampled four-phonon processes, after a fit of force constants to given forces (12 atoms, 686 three-phonon q-points): 3.2 min on 16 vCPUs (Intel Xeon).", "Together these used 6.4 vCPU-hours."]}}